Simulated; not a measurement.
{"formula": "C3H2K2O5", "space_group": "P2_1/c", "property": "band gap under pressure", "method": {"name": "r²SCAN+rVV10, from cells of slightly less and more volume with the shape and atoms relaxed, at 0 K", "program": "dft", "known_error": "In our tests of r²SCAN on nine mostly stiff crystals without moments, the gap's dE/d ln V was on average 1.0 eV from the measured one and its dE/dP 7 meV per GPa, though a soft crystal's error per GPa can be many times that."}, "notes": ["The remaining notes are on the crystal's structure and ground state.", "The gap in r²SCAN+rVV10 is typically 20 to 30% too narrow, by our tests."], "caution": "Some of these results are doubtful; see the notes after them.", "structure": {"cell": {"a": 6.854, "b": 7.747, "c": 12.06, "beta": 109}, "sites": [["K", "4e", 0.0383, 0.0426, 0.2425], ["K", "4e", 0.2783, 0.1085, 0.5568], ["H", "4e", 0.3633, 0.5773, 0.4742], ["H", "4e", 0.4415, 0.0519, 0.1847], ["C", "4e", 0.1545, 0.7265, 0.5324], ["C", "4e", 0.3411, 0.6058, 0.5584], ["C", "4e", 0.4626, 0.2001, 0.8641], ["O", "4e", 0.0669, 0.7411, 0.6087], ["O", "4e", 0.1082, 0.6919, 0.9367], ["O", "4e", 0.3175, 0.0487, 0.1153], ["O", "4e", 0.3421, 0.1086, 0.7848], ["O", "4e", 0.4374, 0.1447, 0.3847]], "relaxed_in": "r²SCAN+rVV10", "starting_structure": "a measured one from the Crystallography Open Database"}, "values": {"gap_slope_with_pressure_meV_per_GPa": 5.4, "gap_slope_with_log_volume_eV": -0.16, "least_direct_gap_slope_with_log_volume_eV": -0.28, "hydrostatic_bulk_modulus_GPa": 29.6}, "ground_state": {"method": "r²SCAN+rVV10", "program": "dft", "energy_above_hull_meV_per_atom": 117, "band_gap_eV": 5.3, "magnetic_order": "none"}, "notes_on_the_results": {"notes": ["With 2% less and more volume (steps of 0.02 in ln V), and the shape and atoms relaxed, the pressure changes by +0.63 and −0.56 GPa, which is a bulk modulus of 29.6 GPa. Each 1% of volume changes a by 0.30%, b by 0.24% and c by 0.50%, and the angles too.", "The r²SCAN+rVV10 gap changes by +3 meV when squeezed and by −4 meV when stretched, so dE/d ln V is −0.16 eV and dE/dP is 5.4 meV per GPa.", "The least direct gap changes by +5 meV when squeezed and by −6 meV when stretched, so its dE/d ln V is −0.28 eV and its dE/dP is 9.6 meV per GPa.", "A slope of under 1 eV in the volume is within the method's error, so even its sign is unsure."]}, "run_times": {"this_property": ["r²SCAN+rVV10 relaxation in a fixed cell, 7 runs (48 atoms, 72 k-points): from 35 s (4 steps) to 76 s (8 steps) on 16 vCPUs (AMD EPYC), summing to 6.6 min.", "r²SCAN+rVV10 single point with band energies, 3 runs (48 atoms): from 17 s (24 k-points, bands at 33 k-points) to 25 s (16 k-points, bands at 48 k-points) on 16 vCPUs (AMD EPYC), summing to 63 s.", "Together these used 2.0 vCPU-hours."]}}